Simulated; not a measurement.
{"formula": "SrSnS2", "space_group": "P4/mmm", "property": "relaxed structure and formation energy", "method": {"name": "r²SCAN+rVV10", "program": "dft"}, "notes": ["A learned potential took the relaxation's first steps, and DFT finished it. No distortion of lower symmetry was looked for, except any that an order of spins or orbitals brings, so the crystal may be unstable against one.", "The hull is built from a list of measured and predicted phases of these elements, in the same method. Most of those were relaxed by a learned potential and then loosely by DFT, which in a few left the potential's cell as it was.", "A label such as S1 counts that element's sites, in the structure's order.", "The formation energy is relative to fcc Sr (ferromagnetic in r²SCAN+rVV10, unlike the real metal; the moments lower that metal by about 8 meV per Sr atom), grey Sn and orthorhombic S₈."], "caution": "Some of these results are doubtful; see the notes after them.", "values": {"formation_energy_eV_per_atom": -1.461, "energy_above_hull_meV_per_atom": 51, "cohesive_energy_eV_per_atom": 4.35, "band_gap_eV": 0.06, "gap_is_direct": true, "least_direct_gap_eV": 0.06, "density_g_per_cm3": 4.36, "volume_Å3_per_atom": 25.74, "magnetic_order": "none", "formation_energy_with_spin_orbit_eV_per_atom": -1.455, "band_gap_with_spin_orbit_eV": 0.0, "states_at_fermi_level_with_spin_orbit_per_eV_per_atom": 0.001, "dimensions_of_bonding": 3, "is_polar": false, "nearest_neighbours_Å": {"Sn–S": 2.95, "Sr–S": 2.95}, "neighbours": {"Sr": "6 S at 2.95 Å [SrS₆ octahedron]", "Sn": "6 S at 2.95 Å [SnS₆ octahedron]", "S1": "2 Sr at 2.95 Å and 4 Sn at 2.95 Å", "S2": "2 Sn at 2.95 Å and 4 Sr at 2.95 Å"}, "lowest_mixture_of_other_formulas": [{"formula": "SnS", "space_group": "Pnma", "share_of_atoms": 0.5, "formation_energy_eV_per_atom": -0.522, "structure_is_from": "the Materials Project"}, {"formula": "SrS", "space_group": "Fm-3m", "share_of_atoms": 0.5, "formation_energy_eV_per_atom": -2.489, "structure_is_from": "the Materials Project"}], "energy_above_that_mixture_meV_per_atom": 45}, "structure": {"cell": {"a": 4.177, "c": 5.902}, "sites": [["Sr", "1a", 0, 0, 0], ["Sn", "1d", 0.5, 0.5, 0.5], ["S", "1b", 0, 0, 0.5], ["S", "1c", 0.5, 0.5, 0]], "relaxed_in": "r²SCAN+rVV10", "before_relaxation": {"source": "a calculated one from the Open Quantum Materials Database", "space_group": "P4/mmm", "cell": {"a": 4.207, "c": 5.942}, "sites": [["Sr", "1a", 0, 0, 0], ["Sn", "1d", 0.5, 0.5, 0.5], ["S", "1b", 0, 0, 0.5], ["S", "1c", 0.5, 0.5, 0]]}}, "notes_on_the_results": {"notes": ["The values with spin–orbit coupling rest on a further run, with no atom moved. All the others leave it out. The states at the Fermi level that it has with the coupling are averaged over about 0.1 eV, and the mesh of k-points doesn't resolve so few.", "With a gap as narrow as this crystal's, r²SCAN+rVV10 can put the wrong valley lowest, as it does in Ge.", "Through its 6 S, Sr shares edges with 4 Sr and 8 Sn, and corners with 6 Sr (Sr–S–Sr 180°). Through its 6 S, Sn shares edges with 8 Sr and 4 Sn, and corners with 6 Sn (Sn–S–Sn 180°).", "The crystal lies 51 meV per atom above another structure of this formula, one built by analogy with a form of BaSnS₂, in space group P2_1/c. That structure has a formation energy of −1.512 eV per atom and 26.0 Å³ per atom, and is listed with 16 atoms in its primitive cell. On its own mesh of k-points, that structure's gap is 1.7 eV in r²SCAN+rVV10.", "No moments survive from a start with parallel spins.", "The band gap is direct, at R.", "With spin–orbit coupling any gap is at most 0.03 eV.", "In r²SCAN+rVV10, a gap as narrow as this crystal's is often half the real one, or less."], "on_the_method": {"known_error": "On compounds with a large volume per atom in our tests, it missed measured formation enthalpies by 0.06 eV per atom and volumes by 1.7% on average. Its competing phases and elements may have used any of our builds. Put on one zero, their energies agreed within 0.13 meV per atom in nine of ten, but about one magnetic run in fifty ended in another state."}}, "run_times": {"relaxation_and_ground_state": ["The learned potential PET-MAD, first guess at the structure, which DFT may not use (4 atoms): 13 s on 4 vCPUs (Intel Xeon).", "r²SCAN+rVV10 single point, 2 runs (4 atoms): 4 s (108 k-points) and 6 s (96 k-points, spin-polarised) on 4 vCPUs (AMD EPYC).", "r²SCAN+rVV10 relaxation, 2 runs (4 atoms): 8 s (245 k-points, 5 steps) and 8 s (392 k-points, 4 steps) on 4 vCPUs (AMD EPYC).", "r²SCAN+rVV10 single point with band energies, 3 runs (4 atoms, 216 k-points): from 4 s (bands at 12 k-points) to 11 s (bands at 140 k-points) on 4 vCPUs (AMD EPYC), summing to 19 s.", "r²SCAN+rVV10+SOC single point with band energies (4 atoms, 108 k-points, bands at 9 k-points): 6 s on 4 vCPUs (AMD EPYC).", "r²SCAN+rVV10+SOC single point with density of states (4 atoms, 1,372 k-points): 28 s on 16 vCPUs (AMD EPYC).", "Together these used 12 vCPU-minutes."]}}